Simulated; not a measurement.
{"formula": "AcHgH2F8", "space_group": "P-1", "property": "magnetic ground state among collinear orders", "method": {"name": "r²SCAN", "program": "dft", "known_error": "On insulators without a U in our tests, it told rightly whether a magnet has a net moment or is an antiferromagnet in 124 of 135, missed measured ordered moments by 0.4 μB on average, and gave an order to 9 of 22 that really have none."}, "notes": ["The moments are spins alone, and a site's is that within a sphere whose radius is about 0.4 of its atom's shortest bond.", "A label such as F1 counts that element's sites, in the structure's order.", "The values with spin–orbit coupling rest on a further run, with no atom moved and the spins started along c. All the others leave it out."], "caution": "Some of these results are doubtful; see the notes after them.", "values": {"magnetic_order": "antiferromagnetic", "kind_of_order_is_decided_in_this_method": true, "net_moment_μB_per_formula_unit": 0.0, "site_moments_μB": {"Hg": [0.3, -0.3], "F1": [0.12, -0.12], "F3": [0.16, -0.16]}, "with_spin_orbit": {"sizes_of_spin_moments_μB": {"Hg": 0.3, "F": {"from": 0.0, "to": 0.15}}}, "without_it_on_the_same_k_points": {"sizes_of_spin_moments_μB": {"Hg": 0.3, "F": {"from": 0.0, "to": 0.16}}}, "list_of_orders": [{"order": "the ground state's order (spins opposed in all of the Hg–Hg pairs at 4.28 Å, all at 4.43 Å and all at 8.83 Å)", "energy_meV_per_magnetic_atom": -1.8}, {"order": "spins opposed in all of the Hg–Hg pairs at 4.28 Å, none at 4.43 Å and all at 8.83 Å", "energy_meV_per_magnetic_atom": -1.6}, {"order": "spins opposed in all of the Hg–Hg pairs at 4.28 Å, all at 4.43 Å and none at 8.83 Å", "energy_meV_per_magnetic_atom": -1.3}, {"order": "spins opposed in all of the Hg–Hg pairs at 4.28 Å, none at 4.43 Å and none at 8.83 Å", "energy_meV_per_magnetic_atom": -1.2}, {"order": "parallel spins", "energy_meV_per_magnetic_atom": 0}]}, "structure": {"cell": {"a": 4.28, "b": 4.429, "c": 8.828, "alpha": 91.41, "beta": 85.07, "gamma": 66.65}, "sites": [["Hg", "1a", 0, 0, 0], ["Ac", "1b", 0, 0, 0.5], ["H", "2i", 0.499, 0.5315, 0.7646], ["F", "2i", 0.1752, 0.7853, 0.7707], ["F", "2i", 0.2605, 0.6283, 0.2449], ["F", "2i", 0.2877, 0.2583, -0.049], ["F", "2i", 0.3352, 0.3248, 0.5267]], "relaxed_in": "r²SCAN", "starting_structure": "a calculated one from the Alexandria database"}, "ground_state": {"method": "r²SCAN", "program": "dft", "energy_above_hull_meV_per_atom": 89}, "notes_on_the_results": {"notes": ["By their coarse meshes of k-points, the list's energies can be several meV off.", "The crystal's relaxation moved far from the starting structure.", "Spins are opposed in all of the Hg–Hg pairs at 4.28 Å and in all at 4.43 Å. The spins form alternating (111) layers, 3.4 Å apart.", "This is the lowest state found from nine collinear starts. The list's distances and energies, per Hg, are from rougher runs with fewer k-points, on the structure relaxed from parallel spins. With the full k-points, and relaxed only where that promised a gain, this state lies 1.8 meV per Hg below parallel spins. Relaxing this order promised next to no gain, so its structure is the one to which the parallel start relaxed. The list leaves out further states, from −0.9 up.", "At its size, the gap in r²SCAN is typically 20 to 40% too narrow, by our tests, and can be under half the real one."]}}